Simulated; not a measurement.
{"formula": "Mg8Ag2Al", "space_group": "Imm2", "property": "plasma frequency and Fermi velocity", "method": {"name": "r²SCAN", "program": "The DFT code and BoltzTraP2 26.3.1", "known_error": "In our tests on 28 metals, its plasma frequencies missed the measured ones by 13% in the median and were mostly too high, most of all in the magnets Fe and FeSn, at 1.7 and 2.6 times the measured."}, "notes": ["BoltzTraP2 interpolated the bands from 1173 irreducible k-points. The sums over the Fermi surface are at 300 K, without spin–orbit coupling. The plasma frequency is Drude's, unscreened. All electrons are taken to have one mean free path λ, which isn't calculated. Correlations that make electrons heavier are left out."], "structure": {"cell": {"a": 4.679, "b": 14.099, "c": 6.856}, "sites": [["Mg", "2a", 0, 0, 0], ["Mg", "2b", 0, 0.5, 0.1994], ["Mg", "4d", 0, 0.1626, 0.6738], ["Mg", "4d", 0, 0.2031, 0.1394], ["Mg", "4d", 0, 0.3843, 0.8362], ["Ag", "4d", 0, 0.3417, 0.4351], ["Al", "2a", 0, 0, 0.4171]], "relaxed_in": "r²SCAN", "starting_structure": "a calculated one from the Alexandria database"}, "values": {"plasma_frequency_eV": 5.43, "rms_fermi_velocity_1e5_m_per_s": 8.72, "resistivity_times_mean_free_path_1e-16_ohm_m2": 15.4, "lowest_plasma_frequency_eV": 4.84, "highest_plasma_frequency_eV": 6.07, "resistivity_times_mean_free_path_along_best_axis_1e-16_ohm_m2": 12.8, "resistivity_times_mean_free_path_along_worst_axis_1e-16_ohm_m2": 18.5}, "ground_state": {"method": "r²SCAN", "program": "dft", "energy_above_hull_meV_per_atom": 44, "magnetic_order": "none"}, "notes_on_the_results": {"notes": ["The plasma frequency is 6.07 eV along a, 5.30 along b and 4.84 along c, with a root mean square of 5.43. On their own k-mesh, these sums have 0.30 states per eV and atom at the Fermi level.", "The resistivity times λ is 12.8 × 10⁻¹⁶ Ω m² along a, 16.1 along b and 18.5 along c, with a harmonic mean of 15.4."]}, "run_times": {"this_property": ["r²SCAN single point with band energies, 7 runs (11 atoms, 192 k-points): from 9 s (bands at 159 k-points) to 46 s (bands at 1,173 k-points) on 16 vCPUs (AMD EPYC), summing to 2.9 min.", "BoltzTraP2, band interpolation and Boltzmann transport, 4 runs (11 atoms, 7 bands): from 7 s (65 irreducible k-points) to 16 s (1,173 irreducible k-points) on 4 vCPUs (AMD EPYC), summing to 40 s.", "Together these used 49 vCPU-minutes."]}}